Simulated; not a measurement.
{"formula": "MnSO3", "space_group": "P2_1/c", "property": "effective masses", "method": {"name": "r²SCAN+U without spin–orbit coupling or phonons, as the bare bands' conductivity masses, averaged over each edge's carriers at 300 K", "program": "The DFT code and BoltzTraP2 26.3.1"}, "notes": ["A carrier's mass is the harmonic mean over directions.", "The distance to the next band is the least at one k-point, among the states within 0.1 eV of the edge.", "The moments are held in their order, which a real crystal may have lost at 300 K. Another order, even of nearly the same energy, can halve or double a heavy mass.", "These masses can depend strongly on the U, and with the same U two codes differed by a quarter in one of our tests. Real carriers in such a crystal may hop as small polarons, which are left out.", "The remaining notes are on the crystal's structure and ground state.", "In our tests on oxides of divalent Mn or Ni, the gap in r²SCAN with a U was mostly too narrow, by up to 1.8 eV.", "r²SCAN+U can choose the wrong magnetic order, or give one to a crystal that really has none."], "caution": "Some of these results are doubtful; see the notes after them.", "structure": {"cell": {"a": 5.439, "b": 12.251, "c": 8.271, "beta": 100.74}, "sites": [["Mn", "4e", 0.1136, 0.2452, 0.1551], ["Mn", "4e", 0.3308, 0.5784, 0.1167], ["S", "4e", 0.0833, 0.5206, 0.7435], ["S", "4e", 0.4821, 0.6752, 0.5121], ["O", "4e", 0.0276, 0.5955, 0.2602], ["O", "4e", 0.0948, 0.079, 0.6578], ["O", "4e", 0.2683, 0.7396, -0.002], ["O", "4e", 0.2777, 0.2413, 0.9213], ["O", "4e", 0.3308, 0.5166, 0.8686], ["O", "4e", 0.4732, 0.1588, 0.1653]], "relaxed_in": "r²SCAN+U (U = 1.7 eV on Mn)", "starting_structure": "a measured one from the Crystallography Open Database"}, "values": {"electron_mass_mₑ": 7.2, "electron_masses_by_direction_mₑ": {"along b": 3.5, "along [101]": 11, "at 24° from [10−1]": 24}, "electron_density_of_states_mass_mₑ": 8.2, "effective_density_of_conduction_states_at_300_K_per_cm3": 5.9e+20, "distance_to_the_next_conduction_band_of_its_spin_eV": 0.0, "hole_mass_mₑ": 21, "hole_masses_by_direction_mₑ": {"at 18° from a": 17, "along b": 22, "at 18° from the normal to the ab plane": 27}, "hole_density_of_states_mass_mₑ": 9.1, "effective_density_of_valence_states_at_300_K_per_cm3": 6.9e+20, "distance_to_the_next_valence_band_of_its_spin_eV": 0.0}, "ground_state": {"method": "r²SCAN+U", "program": "dft", "energy_above_hull_meV_per_atom": 93, "magnetic_order": "antiferromagnetic"}, "notes_on_the_results": {"notes": ["The magnetic cell is twice as large as the crystal's primitive cell. That folds the bands, so the next band can be the same one, brought from another wavevector."], "on_the_method": {"known_error": "We have no test on magnets or on bands as narrow as its electrons' and holes', whose masses depend strongly on the functional and the U, and whose real carriers often hop as small polarons."}}, "run_times": {"this_property": ["r²SCAN+U single point with band energies, 8 runs (80 atoms, 40 k-points, spin-polarised): from 1.7 min (bands at 20 k-points) to 8.1 min (bands at 160 k-points) on 16 vCPUs (AMD EPYC), summing to 48 min.", "BoltzTraP2, band interpolation and Boltzmann transport (80 atoms, 50 bands, 382 irreducible k-points): 9 s on 4 vCPUs (AMD EPYC).", "Together these used 13 vCPU-hours."]}}